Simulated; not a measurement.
{"formula": "Li5In4", "space_group": "P-3m1", "property": "surface energy and work function", "of": {"face": "(0 0 0 1)", "termination": "half a plane of Li, with Li at 1.06 Å and In at 1.84 Å beneath it as cut"}, "method": {"name": "r²SCAN on a slab", "program": "dft", "known_error": "In our r²SCAN tests, work functions were 0.2 eV too low on average and up to 0.7 (37 faces of 16 crystals), and five elements' mean surface energies within 21% of measurement; compounds' are untested."}, "notes": ["The surface stress is rough: in our test on one face of a metal, it went from 0.8 to 1.9 N/m with the mesh and the thickness.", "The cut leaves half of one plane on each side, and a face that ends in a whole plane can have very different values.", "The cut breaks 30.5 Li–In (2.90 to 3.31 Å) and 15.3 Li–Li (2.95 Å) bonds per nm², for the two new faces together.", "The slab is bare and stoichiometric. A learned potential (PET-OMat) chose its cut and starting positions, from which r²SCAN relaxed it, with its middle held. A reconstruction may have been missed, and no other thickness was tried."], "values": {"surface_energy_J_per_m2": 0.61, "work_function_eV": 3.05, "tensile_surface_stress_averaged_over_directions_N_per_m": 0.5, "outer_atoms_move_out_from_slab_middle_A": {"Li": -0.27}}, "structure": {"cell": {"a": 4.765, "c": 8.831}, "sites": [["Li", "1a", 0, 0, 0], ["Li", "2d", "1/3", "2/3", 0.1202], ["Li", "2d", "1/3", "2/3", 0.4514], ["In", "2c", 0, 0, 0.3321], ["In", "2d", "1/3", "2/3", 0.7915]], "relaxed_in": "r²SCAN", "starting_structure": "a calculated one from the Materials Project", "slab": {"atoms": 36, "thickness_A": 17.7, "surface_cell": {"a": 4.77, "b": 8.25, "gamma": 90.0}}}, "ground_state": {"method": "r²SCAN", "program": "dft", "energy_above_hull_meV_per_atom": 0, "magnetic_order": "none"}, "notes_on_the_results": {"notes": ["Another cut of this face gives 0.58 J/m²."]}, "run_times": {"this_property": ["The learned potential PET-OMat, first guess at the structure, which DFT may not use (9 atoms): 9 s on 4 vCPUs (Intel Xeon).", "The learned potential PET-OMat, screening and relaxations of candidate slabs, 3 runs (at most 112 atoms): from 49 s (1 face) to 3.6 min (15 faces) on 16 vCPUs (AMD EPYC), summing to 5.3 min.", "r²SCAN relaxation in a fixed cell, 4 runs (cell with vacuum): from 8 s (18 atoms, 64 k-points, 4 steps) to 38 s (27 atoms, 32 k-points, 5 steps) on 16 vCPUs (Intel Xeon), summing to 1.9 min.", "r²SCAN single point, 8 runs: from 6 s (18 atoms, 144 k-points, cell with vacuum) to 45 s (36 atoms, 84 k-points, cell with vacuum) on 16 vCPUs, summing to 3.5 min.", "Together these used 2.9 vCPU-hours.", "These runs were for 4 cuts of its faces together."]}}